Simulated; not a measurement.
{"material": "amorphous SiO₂/largely crystalline HfO₂ with an oxide layer of 50% Lu and 50% Mg", "family": "dipole layers between amorphous silica and largely crystalline hafnia", "design": {"dopant": "Mg", "codopant": "Lu", "share": 50}, "added_cations_1e14_per_cm2": {"Lu": 3.63, "Mg": 3.63}, "method": "Learned potentials made this structure. NEP89 quenched the two films, and PET-MAD relaxed them, and then, with every mass set to 25 u, melted the middle of the stack at 5000 K, held it at 3200 K for 4.5 ps, cooled it to 1400 K in 9 ps and then to 100 K, and relaxed it. r²SCAN at 500 eV (PAW, Γ point, dipole correction) then relaxed it for up to 12 steps, towards 0.12 eV/Å. Atoms tagged 0 stayed where the potentials put them, and those tagged 2 moved as one body. The undoped stacks' and crystalline oxides' values were calculated beforehand in the DFT code, with the same PAW files. A threshold shift is the vacuum step of a blank, which is the same stack with a layer of HfO₂, less this stack's.", "check_against_measurements": "This method missed its check: for six elements, differences between mean shifts were 0.32 V off, where 0.25 was allowed and predicting no change gives 0.44. That supports a large change's direction, and not its size. The other quantities are unchecked. No measured shift was compared for Lu.", "limits": "There is no silicon channel, gate metal or fixed charge, and the layer was put at the interface by hand. The potentials have no explicit long-range electrostatics. PET-MAD's energies favour large dipoles more than r²SCAN's do, so it probably exaggerates differences between layers. The slab's free faces can set its gap. The melt's height is fixed by an assumed volume for each oxide, which the added thickness mostly repeats.", "note": "This is one small glass. Its step scatters from glass to glass by 0.6 to 1.2 V, depending on the layer, so only the mean of many is a prediction. A state's shares are as the DFT code divides it among the atoms, and another division would give other shares.", "zero_of_the_shifts": "The blank only adds HfO₂ to HfO₂, which should shift nothing, yet its vacuum step lies 0.26 ± 0.05 V from that of the stack with no layer, for an unknown cause. So the zero of these shifts is unsure by about that much, and those from the blank were mostly more negative than the measured ones.", "threshold_shift_of_all_cells_V": {"mean": -0.289, "standard_error": 0.077, "cells": 128, "mean_from_the_stack_with_no_layer": -0.025}, "r2SCAN": {"vacuum_step_hafnia_less_silica_eV": -1.022, "slab_gap_eV": 4.059, "highest_filled_state_shares": {"O": 0.93, "Si": 0.0, "Hf": 0.04, "Lu": 0.01, "Mg": 0.02}, "lowest_empty_state_shares": {"O": 0.58, "Si": 0.04, "Hf": 0.21, "Lu": 0.11, "Mg": 0.06}, "threshold_shift_V": -0.586, "largest_force_left_eV_per_angstrom": 0.117, "dopants": {"Lu": {"effective_coordination_number": 4.84, "oxygen_bond_angstrom": 2.183, "share_of_its_oxygens_on_Si": 0.47, "share_of_its_oxygens_on_Hf": 0.68}, "Mg": {"effective_coordination_number": 4.31, "oxygen_bond_angstrom": 2.039, "share_of_its_oxygens_on_Si": 0.53, "share_of_its_oxygens_on_Hf": 0.6}}, "Si_O_Si_bridges": 40, "oxygens_on_one_Si": 16, "O_O_bonds": 0}, "structure_from_the_learned_potentials": {"cell_angstrom": [10.5, 10.5, 28.0], "elements": "O O O Si O Si O Si O O O Si Si O Si O Si O O Si O O O Si Si O O O Si Si O Si O Si O Si O Si O Si O O Si O Si O O O O Si O O O O O O O O O O Si O Si O Si O O O O O Si O Hf Hf O Hf O O O O O O Hf O Hf Hf O Hf O Hf O O O O O Hf Hf Hf O O Hf O Hf O O O O Hf Hf O O O Hf O O O Hf O O Hf O O O Hf O O O O O O Hf O Hf O O O Hf O O Hf O O Hf O O O Lu O O Mg Mg Lu O O Lu O O O Mg Mg Lu O", "tags": "111010011010001111101001000000111001010101100100101101010011110010001110222112122122121111221112111212121121212122121122212221212111212212121221111111111111111111", "positions_angstrom": [[2.805, 5.68, 9.746], [2.994, 1.809, 11.262], [4.482, 0.336, 9.62], [3.048, 6.274, 8.26], [6.013, 6.313, 9.814], [3.704, 4.766, 5.794], [3.866, 1.414, 7.305], [3.983, 0.487, 11.168], [6.213, 3.445, 12.79], [5.513, 8.206, 5.18], [4.358, 2.892, 14.662], [8.765, 9.824, 6.113], [5.03, 0.634, 8.122], [2.208, 0.648, 5.356], [6.962, 4.833, 13.24], [8.221, 9.507, 11.382], [5.727, 7.516, 8.757], [9.489, 9.386, 9.129], [8.828, 1.863, 9.529], [8.962, 6.721, 6.304], [4.233, 6.038, 12.22], [8.94, 5.704, 7.583], [10.147, 10.12, 5.268], [2.893, 5.907, 11.344], [7.987, 1.631, 8.099], [7.657, 6.452, 5.333], [0.04, 3.918, 8.741], [5.44, 9.821, 7.23], [5.764, 9.775, 5.623], [8.961, 4.293, 8.38], [5.22, 0.744, 12.186], [8.236, 8.752, 9.997], [0.696, 1.119, 9.054], [3.611, 1.467, 5.705], [2.461, 5.691, 5.192], [6.628, 9.157, 15.408], [8.666, 0.412, 7.302], [2.096, 6.135, 15.404], [1.766, 6.825, 7.438], [0.478, 9.994, 8.873], [6.324, 6.992, 7.377], [8.071, 4.572, 9.716], [1.861, 2.815, 11.835], [6.371, 1.542, 8.172], [6.106, 6.777, 5.772], [3.229, 9.637, 11.692], [8.414, 3.063, 7.45], [5.112, 5.533, 5.369], [8.053, 1.332, 13.649], [1.471, 6.856, 5.829], [6.7, 8.752, 9.292], [1.38, 9.244, 9.983], [4.819, 0.511, 5.028], [2.482, 4.346, 11.916], [8.879, 8.308, 6.709], [5.989, 0.228, 15.322], [3.632, 4.993, 7.415], [3.628, 3.132, 5.382], [1.975, 7.222, 11.607], [8.348, 4.7, 14.026], [1.782, 8.846, 11.504], [8.532, 7.14, 10.138], [1.202, 9.896, 5.775], [1.726, 8.403, 5.295], [7.483, 5.934, 10.388], [1.096, 9.805, 7.379], [4.09, 7.516, 8.458], [7.354, 10.024, 5.296], [7.265, 5.745, 11.962], [0.447, 2.778, 11.043], [10.394, 2.422, 9.555], [10.402, 6.494, 5.562], [4.082, 9.301, 22.538], [9.339, 9.296, 22.55], [5.229, 0.548, 22.972], [6.14, 1.59, 13.677], [1.67, 3.854, 19.339], [0.302, 2.296, 21.154], [2.376, 2.888, 17.058], [5.554, 5.8, 21.153], [5.225, 4.051, 22.967], [5.463, 8.058, 15.501], [4.078, 5.798, 22.537], [8.085, 2.296, 20.967], [9.648, 0.749, 16.595], [1.42, 0.548, 21.436], [6.938, 4.004, 19.324], [2.897, 9.213, 18.72], [1.591, 4.698, 14.797], [0.408, 3.716, 17.538], [0.305, 9.298, 21.155], [8.08, 5.8, 20.966], [4.666, 9.826, 18.01], [9.553, 4.324, 16.219], [10.195, 10.069, 15.108], [1.415, 7.547, 21.432], [8.181, 9.009, 18.902], [8.262, 2.541, 18.916], [9.75, 9.648, 17.842], [2.789, 0.553, 22.911], [2.478, 2.146, 15.143], [10.482, 7.542, 22.965], [5.997, 0.615, 17.44], [5.224, 7.548, 22.969], [9.386, 7.478, 19.354], [4.139, 4.359, 18.752], [8.043, 0.548, 22.929], [8.03, 5.851, 18.773], [4.079, 2.298, 22.54], [4.887, 2.21, 17.638], [2.828, 5.794, 20.948], [6.581, 5.606, 17.164], [1.416, 4.046, 21.433], [2.834, 9.309, 20.95], [7.127, 0.533, 19.236], [5.56, 9.301, 21.158], [3.166, 2.467, 18.874], [7.694, 8.864, 14.29], [2.785, 4.049, 22.906], [9.337, 2.294, 22.55], [0.3, 5.795, 21.15], [6.777, 7.54, 19.236], [8.039, 7.549, 22.923], [6.67, 4.049, 21.449], [10.482, 4.045, 22.968], [9.369, 4.264, 18.845], [2.832, 2.296, 20.949], [3.28, 5.706, 16.524], [2.786, 7.55, 22.901], [1.753, 8.974, 17.116], [0.202, 7.605, 17.65], [3.978, 7.394, 18.588], [9.334, 5.794, 22.549], [0.362, 2.178, 15.747], [8.039, 4.047, 22.923], [8.089, 9.306, 20.967], [2.776, 5.837, 18.776], [10.486, 0.545, 22.97], [1.562, 7.633, 19.335], [6.674, 0.549, 21.452], [0.767, 7.09, 15.665], [5.559, 2.298, 21.159], [6.669, 7.549, 21.45], [7.835, 1.679, 17.007], [1.447, 2.454, 13.352], [5.839, 5.439, 14.272], [9.09, 9.986, 13.196], [2.259, 0.633, 19.186], [8.826, 6.874, 17.108], [5.573, 7.613, 17.525], [8.12, 5.635, 15.802], [4.932, 4.31, 16.784], [0.775, 9.29, 12.688], [2.874, 7.188, 14.42], [1.618, 9.069, 14.873], [10.118, 1.906, 18.263], [2.8, 0.312, 15.052], [1.002, 5.702, 17.76], [4.361, 4.292, 13.2], [4.738, 7.06, 13.957], [10.226, 3.7, 14.362], [7.142, 9.264, 17.011]]}, "structure_after_r2SCAN": {"cell_angstrom": [10.5, 10.5, 28.0], "elements": "O O O Si O Si O Si O O O Si Si O Si O Si O O Si O O O Si Si O O O Si Si O Si O Si O Si O Si O Si O O Si O Si O O O O Si O O O O O O O O O O Si O Si O Si O O O O O Si O Hf Hf O Hf O O O O O O Hf O Hf Hf O Hf O Hf O O O O O Hf Hf Hf O O Hf O Hf O O O O Hf Hf O O O Hf O O O Hf O O Hf O O O Hf O O O O O O Hf O Hf O O O Hf O O Hf O O Hf O O O Lu O O Mg Mg Lu O O Lu O O O Mg Mg Lu O", "tags": "111010011010001111101001000000111001010101100100101101010011110010001110222112122122121111221112111212121121212122121122212221212111212212121221111111111111111111", "positions_angstrom": [[2.793, 5.65, 9.723], [2.958, 1.704, 11.225], [4.485, 0.29, 9.606], [3.048, 6.274, 8.26], [6.008, 6.282, 9.796], [3.704, 4.766, 5.794], [3.866, 1.414, 7.305], [3.972, 0.402, 11.15], [6.19, 3.392, 12.727], [5.513, 8.206, 5.18], [4.375, 2.821, 14.63], [8.765, 9.824, 6.113], [5.03, 0.634, 8.122], [2.208, 0.648, 5.356], [6.925, 4.774, 13.21], [8.203, 9.513, 11.361], [5.725, 7.503, 8.761], [9.478, 9.366, 9.115], [8.818, 1.863, 9.53], [8.962, 6.721, 6.304], [4.214, 5.999, 12.185], [8.94, 5.704, 7.583], [10.147, 10.12, 5.268], [2.87, 5.851, 11.324], [7.987, 1.631, 8.099], [7.657, 6.452, 5.333], [0.04, 3.918, 8.741], [5.44, 9.821, 7.23], [5.764, 9.775, 5.623], [8.961, 4.293, 8.38], [5.195, 0.664, 12.177], [8.23, 8.735, 9.992], [0.678, 1.098, 9.049], [3.611, 1.467, 5.705], [2.461, 5.691, 5.192], [6.618, 9.117, 15.372], [8.666, 0.412, 7.302], [2.096, 6.096, 15.338], [1.766, 6.825, 7.438], [0.467, 9.971, 8.872], [6.324, 6.992, 7.377], [8.077, 4.564, 9.719], [1.862, 2.742, 11.805], [6.371, 1.542, 8.172], [6.106, 6.777, 5.772], [3.242, 9.528, 11.645], [8.414, 3.063, 7.45], [5.112, 5.533, 5.369], [8.025, 1.311, 13.647], [1.471, 6.856, 5.829], [6.698, 8.732, 9.285], [1.369, 9.198, 9.963], [4.819, 0.511, 5.028], [2.499, 4.266, 11.862], [8.879, 8.308, 6.709], [5.974, 0.182, 15.281], [3.632, 4.993, 7.415], [3.628, 3.132, 5.382], [1.916, 7.145, 11.578], [8.302, 4.635, 14.006], [1.773, 8.774, 11.475], [8.521, 7.128, 10.156], [1.202, 9.896, 5.775], [1.726, 8.403, 5.295], [7.474, 5.919, 10.391], [1.096, 9.805, 7.379], [4.09, 7.516, 8.458], [7.354, 10.024, 5.296], [7.246, 5.725, 11.963], [0.441, 2.751, 11.028], [10.388, 2.411, 9.541], [10.402, 6.494, 5.562], [4.107, 9.248, 22.498], [9.364, 9.243, 22.51], [5.254, 0.495, 22.932], [6.105, 1.552, 13.647], [1.683, 3.798, 19.297], [0.328, 2.243, 21.114], [2.378, 2.836, 17.017], [5.579, 5.747, 21.113], [5.25, 3.998, 22.928], [5.465, 8.006, 15.455], [4.103, 5.744, 22.498], [8.11, 2.243, 20.928], [9.657, 0.714, 16.576], [1.445, 0.495, 21.396], [6.95, 3.948, 19.28], [2.905, 9.171, 18.683], [1.594, 4.67, 14.699], [0.414, 3.692, 17.503], [0.33, 9.244, 21.115], [8.105, 5.746, 20.927], [4.667, 9.784, 17.967], [9.589, 4.336, 16.164], [10.202, 10.024, 15.084], [1.44, 7.494, 21.392], [8.191, 8.949, 18.863], [8.272, 2.486, 18.886], [9.749, 9.612, 17.817], [2.814, 0.5, 22.871], [2.473, 2.092, 15.115], [10.507, 7.489, 22.926], [6.001, 0.566, 17.405], [5.249, 7.495, 22.929], [9.4, 7.426, 19.326], [4.142, 4.315, 18.695], [8.068, 0.495, 22.889], [8.038, 5.795, 18.737], [4.104, 2.244, 22.5], [4.896, 2.16, 17.594], [2.853, 5.741, 20.909], [6.591, 5.549, 17.117], [1.441, 3.993, 21.393], [2.858, 9.256, 20.911], [7.133, 0.483, 19.196], [5.585, 9.248, 21.119], [3.174, 2.417, 18.825], [7.684, 8.827, 14.248], [2.81, 3.996, 22.867], [9.362, 2.24, 22.51], [0.325, 5.742, 21.11], [6.784, 7.488, 19.195], [8.064, 7.495, 22.884], [6.695, 3.995, 21.41], [10.507, 3.992, 22.928], [9.376, 4.219, 18.795], [2.857, 2.242, 20.91], [3.273, 5.654, 16.451], [2.811, 7.497, 22.861], [1.758, 8.946, 17.08], [0.212, 7.57, 17.626], [3.987, 7.344, 18.545], [9.359, 5.741, 22.509], [0.36, 2.143, 15.702], [8.064, 3.994, 22.884], [8.114, 9.252, 20.928], [2.785, 5.794, 18.744], [10.511, 0.492, 22.931], [1.572, 7.595, 19.296], [6.699, 0.496, 21.413], [0.772, 7.042, 15.642], [5.584, 2.245, 21.12], [6.694, 7.496, 21.41], [7.847, 1.627, 16.964], [1.458, 2.381, 13.318], [5.795, 5.371, 14.238], [9.09, 9.978, 13.187], [2.261, 0.586, 19.153], [8.816, 6.868, 17.086], [5.581, 7.557, 17.483], [8.134, 5.628, 15.768], [4.931, 4.255, 16.734], [0.783, 9.255, 12.656], [2.865, 7.168, 14.365], [1.618, 9.034, 14.848], [10.122, 1.87, 18.224], [2.819, 0.267, 15.035], [1.012, 5.662, 17.74], [4.338, 4.246, 13.173], [4.732, 7.021, 13.915], [10.207, 3.654, 14.314], [7.137, 9.217, 16.964]]}, "run_times": ["melt and quench of 2 cells with the learned potential PET-MAD, 64 runs (162 atoms): 2,270 to 4,951 s each on 4 vCPUs (AMD EPYC, Intel Xeon).", "r²SCAN relaxation, 128 runs (162 atoms): 87 to 965 s each on 16 vCPUs (AMD EPYC, Intel Xeon).", "HSE06 single point, 4 runs (162 atoms): 624 to 1,263 s each on 16 vCPUs (AMD EPYC, Intel Xeon)."]}